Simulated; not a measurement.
{"molecule": "V(vinyl)4", "what": "The cross section and rate for the ionisation of tetravinylvanadium by electrons, with its polarisability, in the gas", "formula": "C8H12V", "ligands": {"vinyl": "vinyl"}, "about": "Each species is calculated as one molecule in vacuum, in its lowest form found. Molecules are chosen to fill series, and some have never been made.", "series": ["The ions of M(vinyl)4, in the gas", "The ions of VX4, in the gas", "The ions of VH₄₋ₙ(vinyl)ₙ, in the gas", "The ions of V(vinyl)₄₋ₙClₙ, in the gas"], "method": {"structure": "The lowest form found of the neutral, a doublet, from starts that the learned potential OrbMol-v2 proposed. It was relaxed in ωB97X-D3(BJ), in PySCF.", "cross_section": "The binary-encounter-Bethe (BEB) model of Kim and Rudd (Phys. Rev. A 50, 3954), a formula with no fitted constant, on the binding and kinetic energies of Hartree–Fock orbitals from PySCF 2.15.1. Those are in def2-TZVP. The level with the largest share (68%) of the orbital that ωB97X-D3(BJ)'s ion lacks is moved to ωB97M-V's vertical ionisation energy, as is any that lies above that, and the others keep Hartree–Fock's energies, which are often too deep. The rates depend strongly on those levels, so they're rougher than the peak. It's the total over all the ions that a collision gives, but leaves out excitation followed by autoionisation. Orbitals of like energies are listed together. Atoms beyond Ne have that basis uncontracted, and SBKJC core potentials, after Huo and Kim (Chem. Phys. Lett. 319, 576). Ionisation from those cores is left out.", "on_G₀W₀'s_levels": "The same sum, on ωB97X-D3(BJ)'s orbitals in that basis, with their binding energies from PySCF's G₀W₀ (density-fitted, by analytic continuation), and with no level moved. Each estimates a band of the photoelectron spectrum, without spin–orbit coupling, though beyond about 20 eV a real band often breaks up into satellites. Levels that DFT puts deeper than 40 eV only keep DFT's energies, and are marked so. A level's make-up is Löwdin's, in the free atoms' orbitals. Each spin has levels of its own, which only roughly stand for the ion's multiplets.", "dipole_and_polarisability": "ωB97M-V without its VV10 term, in PySCF, with all electrons in x2c-TZVPPall and diffuse functions. The polarisability is the electronic part alone, from the dipole in small static fields."}, "checks_against_measurements": ["On 1 measured peak cross section of a transition metal's compound, BEB on Hartree–Fock's levels is off by 0.30 Å² (2.0%), but that is too few to judge. BEB on G₀W₀'s levels is off by 9.7%.", "The rates, and the cross sections away from the peak, aren't checked.", "On 23 measured first photoelectron bands of transition metals' compounds (mostly closed shells), G₀W₀ is off by a mean of 0.25 eV (2.6%) and at most 0.7 eV, which passes the limit of 5% that was set beforehand. Their deeper levels aren't checked.", "On 16 measured polarisabilities (of hydrides, halides, three metallocenes and OsO4), ωB97M-V is off by a mean of 0.31 Å³ (3.6%), which passes the limit of 6% that was set beforehand, as do its trends. It had no case like this one, so this counts as unchecked."], "vertical_ionisation_energy_eV": {"ωB97M-V": 7.42, "PBE0-D3(BJ)": 7.26, "r²SCAN-D4": 6.9, "B2GP-PLYP-D3(BJ)": 6.79}, "Hartree–Fock_orbitals_[binding_eV,kinetic_eV,electrons]": [[10.0, 27.9, 4], [10.3, 29.6, 1], [10.6, 26.3, 3], [10.9, 42.6, 1], [11.2, 30.1, 1], [11.3, 42.3, 3], [11.6, 55.6, 2], [11.9, 30.5, 1], [14.1, 100.4, 1, "moved to the ionisation energy"], [15.1, 33.8, 5], [15.2, 52.6, 1], [15.4, 33.0, 2], [16.9, 26.9, 7], [17.2, 43.7, 1], [20.7, 34.0, 8], [27.7, 40.8, 8], [54.9, 74.9, 2], [56.6, 75.3, 1], [58.2, 75.4, 1], [59.6, 75.7, 2], [88.7, 41.4, 1], [91.7, 41.5, 1], [305.4, 435.9, 16]], "BEB_cross_section_Å²": {"8 eV": 0.0314, "10 eV": 0.16, "12 eV": 1.44, "15 eV": 4.16, "20 eV": 9.0, "30 eV": 16.2, "50 eV": 22.1, "70 eV": 23.2, "100 eV": 22.6, "200 eV": 17.9, "500 eV": 10.6, "1000 eV": 6.41}, "its_peak": {"eV": 74, "Å²": 23.3}, "BEB_rate_coefficient_for_Maxwellian_electrons_m³_per_s": {"kT = 2 eV": {"value": 7.6e-16, "with_the_methods'_highest_and_lowest_ionisation_energies": [7.6e-16, 8.4e-16]}, "kT = 3 eV": {"value": 5.6e-15, "with_the_methods'_highest_and_lowest_ionisation_energies": [5.6e-15, 5.9e-15]}, "kT = 5 eV": {"value": 3.4e-14, "with_the_methods'_highest_and_lowest_ionisation_energies": [3.4e-14, 3.5e-14]}, "kT = 10 eV": {"value": 1.7e-13, "with_the_methods'_highest_and_lowest_ionisation_energies": [1.7e-13, 1.7e-13]}}, "on_G₀W₀'s_levels": {"G₀W₀_levels_[binding_eV,kinetic_eV,electrons,make-up]": [[8.0, 111.5, 1, "77% V 3d"], [9.6, 37.2, 5, "82% C 2p"], [9.6, 50.4, 1, "62% C 2p"], [10.0, 45.6, 2, "64% C 2p, 21% V 3d"], [10.2, 30.6, 2, "72% C 2p"], [10.2, 52.6, 2, "56% C 2p, 28% V 3d"], [10.4, 34.8, 1, "81% C 2p"], [10.4, 42.2, 1, "73% C 2p, 23% V 3d"], [10.5, 30.4, 2, "78% C 2p"], [13.7, 34.1, 6, "63% C 2p, 30% H 1s"], [14.0, 33.6, 2, "68% C 2p, 25% H 1s"], [15.4, 28.0, 8, "67% C 2p, 26% H 1s"], [18.4, 34.9, 7, "32% C 2s, 32% H 1s"], [18.6, 34.0, 1, "32% C 2p, 32% C 2s"], [23.7, 41.5, 8, "66% C 2s"], [47.8, 74.0, 2, "98% V 3p", "DFT's"], [49.3, 74.4, 4, "98% V 3p", "DFT's"], [76.5, 40.9, 2, "95% V 3s", "DFT's"], [279.4, 435.5, 16, "99% C 1s", "DFT's"]], "BEB_cross_section_Å²": {"10 eV": 0.222, "12 eV": 2.09, "15 eV": 5.21, "20 eV": 11.0, "30 eV": 19.0, "50 eV": 25.2, "70 eV": 26.4, "100 eV": 25.5, "200 eV": 20.1, "500 eV": 11.8, "1000 eV": 7.12}, "its_peak": {"eV": 71, "Å²": 26.4}, "BEB_rate_coefficient_for_Maxwellian_electrons_m³_per_s": {"kT = 2 eV": 9.7e-16, "kT = 3 eV": 7.1e-15, "kT = 5 eV": 4.1e-14, "kT = 10 eV": 2e-13}, "agreement": "Its first level, at 8.03 eV, is 8% above ωB97M-V's vertical ionisation energy. Its peak is 13% above that on Hartree–Fock's levels, and its rate at kT = 3 eV is 26% above theirs."}, "in_ωB97M-V": {"dipole_moment_D": 0.0, "mean_polarisability_Å³": 22.1}, "atoms_in_ωB97X-D3(BJ)_Å": "V 0.000 0.000 0.000; C 2.779 0.674 0.029; C 1.569 1.225 -0.156; H 3.717 1.229 -0.115; H 2.895 -0.374 0.336; H 1.505 2.284 -0.451; C -2.188 1.255 1.346; C -0.959 0.766 1.575; H -2.844 1.624 2.149; H -2.608 1.312 0.333; H -0.578 0.743 2.607; C -0.656 0.601 -2.717; C -1.118 -0.074 -1.653; H -1.225 0.705 -3.653; H 0.327 1.092 -2.708; H -2.104 -0.560 -1.717; C 0.064 -2.521 1.347; C 0.509 -1.916 0.234; H -0.618 -2.016 2.045; H 0.349 -3.545 1.626; H 1.180 -2.470 -0.441", "run_times": ["ωB97X-D3(BJ) relaxations of a neutral species, with its vibrations, and its single points in four functionals and with spin–orbit coupling, and its ions at that structure, its Hartree–Fock orbitals and its dipole in small fields, in PySCF (21 atoms): 2,013 s on 8 vCPUs (AMD EPYC).", "ωB97X-D3(BJ) single points of a neutral and its cation, with the neutral's Hartree–Fock orbitals and G0W0 levels, in PySCF (21 atoms): 500 s on 8 vCPUs (AMD EPYC)."]}